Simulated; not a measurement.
{"formula": "YMgNi4", "space_group": "F-43m", "property": "phonon-limited electrical resistivity", "method": {"name": "An attempt at harmonic phonons and their coupling to each spin's electrons by linear response in PBEsol, without spin–orbit coupling", "program": "dft", "known_error": "It leaves out magnons and disorder of the spins, and in our tests it gave 0.24 to 0.79 times the measured resistivities of seven magnets that are ordered at 300 K, and Fe's current a polarisation of 21%, against 77% measured in a film (arXiv:2412.20531)."}, "notes": ["It's in PBEsol since the DFT code's linear response in r²SCAN doesn't take magnets."], "caution": "The crystal's structure or ground state is in some doubt; see the notes after the results.", "structure": {"cell": {"a": 6.944}, "sites": [["Y", "4a", 0, 0, 0], ["Mg", "4c", 0.25, 0.25, 0.25], ["Ni", "16e", 0.6236, 0.6236, 0.6236]], "relaxed_in": "r²SCAN", "starting_structure": "a calculated one from the Materials Project"}, "values": {"resistivity_300K_microohm_cm": null}, "ground_state": {"method": "r²SCAN", "program": "dft", "energy_above_hull_meV_per_atom": 0, "magnetic_order": "ferromagnetic", "kind_of_order_is_decided_in_this_method": false}, "notes_on_the_results": {"notes": ["No value is given. PBEsol loses its moments, so the response would be of another state than the ground state's. Either state may be the real one.", "The remaining notes are on the crystal's structure and ground state.", "The magnetic order is undecided, since the lowest states are too close to rank with confidence. DFT often gives a metal weak moments that the real one lacks, so this one's may not be real."]}, "run_times": {"this_property": ["PBEsol single point, 3 runs (6 atoms): from 7 s (5×5×5 k-mesh, spin-polarised) to 11 s (10×10×10 k-mesh, spin-polarised) on 4 vCPUs (AMD EPYC), summing to 27 s.", "PBEsol relaxation (6 atoms, 432 k-points, 6 steps): 10 s on 4 vCPUs (AMD EPYC).", "Together these used 2.5 vCPU-minutes."]}}